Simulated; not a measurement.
{"material": "amorphous Hf₆₁Ti₁₉Si₁₂Ta₈ oxide", "family": "amorphous high-κ oxides", "design": {"base": "Hf", "second": "Ta", "second_percent": 8, "third": "Si", "third_percent": 12, "fourth": "Ti", "fourth_percent": 19, "nitrogen": 0}, "nominal_atomic_percent": {"Hf": 20.07, "O": 67.11, "Si": 3.95, "Ta": 2.63, "Ti": 6.25}, "method": "The learned potential PET-MAD-S 1.6 cooled 6 melts of about 99 atoms (starting temperature 4100 to 4400 K) at 90 to 98 K/ps, with its pressure corrected to DFT's, to 45% of their starting temperature, and then to 300 K in a few ps. r²SCAN+rVV10 then relaxed each glass's atoms and volume at 0 K. Springs kept the hot anions from pairing. So fast a quench leaves more disorder than a real glass has, and the composition may really crystallise or unmix. VASP then calculated the cells in r²SCAN+rVV10 at one k-point, without spin. A cell counts as relaxed if no force is over 0.15 eV/Å. A learned potential proposes how the ions follow a strain or a field, and directions in which it slides are pinned. That can leave one cell's modulus a fifth too high. The moduli are Voigt's averages, an upper bound. Neighbours are counted within 1.32 times the cation's usual distance to its three nearest anions, and their means are over the cations. The mean bond length averages each kind of bond's median. The formation energy is from the elements' crystals and molecules, whose runs had their own cutoff and k-meshes, with no correction. The electrons' responses are plain r²SCAN's. The spectrum is of independent electrons on a finer mesh, with the empty bands raised by HSE06's shift. Tauc's line is fitted where α is 30,000 to 200,000 per cm, and no gap is given where it ends well below the cells' lowest transitions. The index is at 633 nm, from ε∞ in a finite field, with that spectrum's dispersion.", "check_against_measurements": {"summary": "Against measurements on dense films and bulk glasses of oxides and oxynitrides, this method's mean error, and its root-mean-square error in a change, were: density 1% low and 5% (45 cases); Young's modulus 18% low and 21% (29 cases); index 1% high and 3% (34 cases); dielectric constant κ 3% low and 37% (76 cases); Tauc gap 13% low and 23% (31 cases, and 1 with no value). Over amorphous materials of all sorts, they were 1% high and 2% for 50 bond lengths, and 1% high and 13% for 53 coordination numbers. No formation energy or thermal conductivity was compared.", "properties": {"density": {"bar": "met", "least_change_taken_as_resolved": "12%"}, "Young's modulus": {"bar": "missed, with an error in a change of 21% (23% among films), against a bar of 11% and 64% for predicting no change", "least_change_taken_as_resolved": "26%"}, "refractive index": {"bar": "missed, with an error in a change of 4.1% among films, against a bar of 3.5% and 19% for predicting no change", "least_change_taken_as_resolved": "7%"}, "dielectric constant κ": {"bar": "missed, with an error in a change of 37% (45% among films), against a bar of 15% and 90% for predicting no change", "least_change_taken_as_resolved": "57%"}, "Tauc gap": {"bar": "missed, with an error in a change of 23%, against a bar of 9% and 39% for predicting no change", "least_change_taken_as_resolved": "26%"}, "mean bond length": {"bar": "missed, with an error in a change of 2.7% among films, against a bar of 2% and 22% for predicting no change", "least_change_taken_as_resolved": "4%"}, "mean coordination number": {"bar": "missed, with an error in a change of 13% (15% among films), against a bar of 10% and 69% for predicting no change", "least_change_taken_as_resolved": "17%"}}}, "density_g_per_cm3": {"mean": 7.365, "standard_error": 0.105, "cells": 6}, "youngs_modulus_gpa": {"mean": 131.964, "standard_error": 1.997, "cells": 6}, "refractive_index": {"mean": 2.048, "standard_error": 0.012, "cells": 4}, "static_dielectric_constant": {"mean": 15.921, "standard_error": 0.563, "cells": 4}, "tauc_gap_ev": {"mean": 4.539, "standard_error": 0.083, "cells": 4}, "mean_coordination": {"mean": 5.841, "standard_error": 0.033, "cells": 6}, "mean_bond_length_angstrom": {"mean": 2.027, "standard_error": 0.002, "cells": 6}, "formation_energy_ev_per_atom": {"mean": -3.483, "standard_error": 0.008, "cells": 6}, "reuss_lower_bound_on_youngs_modulus_gpa": 123.769, "neighbours": {"Hf": {"O": {"number": 6.37, "median_distance_angstrom": 2.108}}, "O": {"Hf": {"number": 1.905, "median_distance_angstrom": 2.108}, "Si": {"number": 0.234, "median_distance_angstrom": 1.634}, "Ta": {"number": 0.224, "median_distance_angstrom": 1.952}, "Ti": {"number": 0.5, "median_distance_angstrom": 1.933}}, "Si": {"O": {"number": 4.043, "median_distance_angstrom": 1.634}}, "Ta": {"O": {"number": 5.562, "median_distance_angstrom": 1.952}}, "Ti": {"O": {"number": 5.378, "median_distance_angstrom": 1.933}}}, "spectrum": {"note": "Near and below the gap it includes the defect states that so fast a quench leaves.", "photon_energy_ev": [3.5, 4.0, 4.5, 5.0, 5.5, 6.0, 6.5, 7.0, 7.5], "epsilon_2": [0.0, 0.0, 0.022, 0.247, 1.039, 1.848, 2.639, 3.175, 3.883]}, "notes_on_the_results": {"remarks": ["HSE06's highest filled and lowest empty levels at Γ, which may be a defect's, lie 4.59, 4.19, 4.36, 4.72 eV apart in the cells. It puts the six levels on each side of the gap 1.25 eV further apart, on average, than r²SCAN does.", "Tauc's line is fitted to the cells' mean r²SCAN spectrum of independent electrons, raised by that much, where α is 30,000 to 200,000 cm⁻¹. α first reaches 10,000 cm⁻¹ at 4.70 eV and 100,000 cm⁻¹ at 5.45 eV.", "The cells' own indices are 2.032, 2.021, 2.064, 2.072, and those cells' mean density is 7.260 g/cm³."]}, "run_times": ["melt and quench on the learned potential PET-MAD-S 1.6 (with VASP's single points, to correct its pressure), 6 runs (97 to 104 atoms): 6,436 to 11,162 s each on 4 vCPUs (AMD EPYC).", "r²SCAN+rVV10 relaxation in VASP, 6 runs (97 to 104 atoms): 261 to 1,583 s each on 16 vCPUs (AMD EPYC, Intel Xeon).", "r²SCAN response to a field in VASP, 4 runs (97 to 104 atoms): 1,526 to 2,731 s each on 16 vCPUs (AMD EPYC).", "r²SCAN+rVV10 force constants in VASP, 4 runs (97 to 104 atoms): 687 to 2,316 s each on 16 vCPUs (AMD EPYC).", "r²SCAN+rVV10 elastic constants in VASP, 6 runs (97 to 104 atoms): 883 to 2,524 s each on 16 vCPUs (AMD EPYC, Intel Xeon).", "HSE06 levels in VASP, 4 runs (97 to 104 atoms): 162 to 345 s each on 16 vCPUs (AMD EPYC, Intel Xeon).", "r²SCAN optical spectrum in VASP, 4 runs (97 to 104 atoms): 506 to 895 s each on 16 vCPUs (AMD EPYC, Intel Xeon)."]}